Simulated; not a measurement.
{"formula": "NiTe4O12", "space_group": "P1", "property": "electric field gradients and quadrupole couplings", "method": {"name": "r²SCAN+U (U = 2.4 eV on Ni)", "program": "our DFT code", "known_error": "In our tests on 74 crystals, none a known magnet or with a U, 83 quadrupole couplings lay typically 10% from the measured ones, but small ones can be far off, and in four salts with nearly degenerate d orbitals Fe's Mössbauer splittings were mostly 1.6 to 3 times too large."}, "notes": ["The gradients are for atoms at rest. Vzz is the tensor's principal value of largest size. A coupling is the size of eQVzz/h, for the isotope's tabulated quadrupole moment Q (Stone, IAEA, INDC(NDS)-0833, 2021). A site's number counts its element's sites in the structure's order.", "Spin–orbit coupling is left out, which can move the gradients at and beside Te. In our tests it moved some heavy elements' by next to nothing, and Bi's in Bi₂Se₃ by over half.", "The gradient at Ni is less sure than the known error says. In our repeats of gradients over 0.3 × 10²¹ V/m² that passed our other checks, our DFT code's and VASP's sizes differed by over a quarter at 17 of 48 sites of Ni and 12 of 44 of Ir, against 4% of all others.", "The gradients are those of the magnetic state, whose order, uneven filling of the orbitals or slight distortion can give a site a gradient or an asymmetry that the structure's symmetry forbids. Where it makes a site's atoms differ, the largest is given. An NQR line leaves out the hyperfine field of that order, which would split it.", "The remaining notes are on the crystal's structure and ground state.", "In our tests on oxides of divalent Mn or Ni, the gap in r²SCAN with a U was mostly too narrow, by up to 1.8 eV.", "r²SCAN+U can choose the wrong magnetic order, or give one to a crystal that really has none."], "caution": "Some of these results are doubtful; see the notes after them.", "values": {"sites": {"Ni": {"Vzz_1e21_V_per_m2": 1.13, "asymmetry": 0.23, "isotope": "61Ni", "quadrupole_coupling_size_MHz": 4.43, "highest_NQR_line_MHz": 2.23}, "Te1": {"Vzz_1e21_V_per_m2": -18.5, "asymmetry": 0.34}, "Te2": {"Vzz_1e21_V_per_m2": -13.7, "asymmetry": 0.2}, "Te3": {"Vzz_1e21_V_per_m2": -4.19, "asymmetry": 0.53}, "Te4": {"Vzz_1e21_V_per_m2": 19.7, "asymmetry": 0.5}, "O1": {"Vzz_1e21_V_per_m2": 14.8, "asymmetry": 0.38, "Vzz_axis": "towards a neighbouring Te", "isotope": "17O", "quadrupole_coupling_size_MHz": 9.19, "highest_NQR_line_MHz": 2.68}, "O2": {"Vzz_1e21_V_per_m2": 12.4, "asymmetry": 0.41, "Vzz_axis": "towards a neighbouring Te", "isotope": "17O", "quadrupole_coupling_size_MHz": 7.68, "highest_NQR_line_MHz": 2.23}, "O3": {"Vzz_1e21_V_per_m2": 16.8, "asymmetry": 0.37, "Vzz_axis": "at 18° to its shortest bond (to Te)", "isotope": "17O", "quadrupole_coupling_size_MHz": 10.4, "highest_NQR_line_MHz": 3.04}, "O4": {"Vzz_1e21_V_per_m2": 17.4, "asymmetry": 0.42, "Vzz_axis": "at 15° to its shortest bond (to Te)", "isotope": "17O", "quadrupole_coupling_size_MHz": 10.8, "highest_NQR_line_MHz": 3.13}, "O5": {"Vzz_1e21_V_per_m2": 14.9, "asymmetry": 0.48, "Vzz_axis": "at 18° to its shortest bond (to Te)", "isotope": "17O", "quadrupole_coupling_size_MHz": 9.24, "highest_NQR_line_MHz": 2.66}, "O6": {"Vzz_1e21_V_per_m2": 14.9, "asymmetry": 0.79, "Vzz_axis": "towards a neighbouring Te", "isotope": "17O", "quadrupole_coupling_size_MHz": 9.23, "highest_NQR_line_MHz": 2.53}, "O7": {"Vzz_1e21_V_per_m2": 17.1, "asymmetry": 0.43, "Vzz_axis": "along c", "isotope": "17O", "quadrupole_coupling_size_MHz": 10.6, "highest_NQR_line_MHz": 3.06}, "O8": {"Vzz_1e21_V_per_m2": 13.7, "asymmetry": 0.28, "Vzz_axis": "towards a neighbouring Te", "isotope": "17O", "quadrupole_coupling_size_MHz": 8.5, "highest_NQR_line_MHz": 2.51}, "O9": {"Vzz_1e21_V_per_m2": 17.3, "asymmetry": 0.36, "Vzz_axis": "at 17° to its shortest bond (to Te)", "isotope": "17O", "quadrupole_coupling_size_MHz": 10.7, "highest_NQR_line_MHz": 3.14}, "O10": {"Vzz_1e21_V_per_m2": 14.8, "asymmetry": 0.87, "Vzz_axis": "at 14° to its shortest bond (to Te)", "isotope": "17O", "quadrupole_coupling_size_MHz": 9.19, "highest_NQR_line_MHz": 2.48}, "O11": {"Vzz_1e21_V_per_m2": 12.1, "asymmetry": 0.94, "Vzz_axis": "at 15° to its shortest bond (to Te)", "isotope": "17O", "quadrupole_coupling_size_MHz": 7.48, "highest_NQR_line_MHz": 2.0}, "O12": {"Vzz_1e21_V_per_m2": 15.4, "asymmetry": 0.46, "Vzz_axis": "at 15° to its shortest bond (to Te)", "isotope": "17O", "quadrupole_coupling_size_MHz": 9.52, "highest_NQR_line_MHz": 2.75}}}, "structure": {"cell": {"a": 5.043, "b": 5.523, "c": 7.533, "alpha": 84.01, "beta": 89.8, "gamma": 89.4}, "sites": [["Ni", "1a", -0.0008, 0.0019, 0.0007], ["Te", "1a", 0.0099, 0.3954, 0.6948], ["Te", "1a", 0.0235, 0.4051, 0.2242], ["Te", "1a", 0.4992, 0.8822, 0.6976], ["Te", "1a", 0.5105, 0.8741, 0.2154], ["O", "1a", 0.1258, 0.3436, 0.9294], ["O", "1a", 0.1802, 0.0167, 0.2432], ["O", "1a", 0.2054, 0.6895, 0.6274], ["O", "1a", 0.3004, 0.1798, 0.6201], ["O", "1a", 0.3651, 0.5568, 0.2704], ["O", "1a", 0.3626, 0.8589, 0.942], ["O", "1a", 0.6372, 0.8965, 0.4552], ["O", "1a", 0.686, 0.1556, 0.1241], ["O", "1a", 0.7066, 0.5879, 0.767], ["O", "1a", 0.806, 0.0743, 0.7616], ["O", "1a", 0.8228, 0.7072, 0.1313], ["O", "1a", 0.8693, 0.41, 0.4631]], "relaxed_in": "r²SCAN+U (U = 2.4 eV on Ni)", "starting_structure": "a calculated one from the Alexandria database"}, "ground_state": {"method": "r²SCAN+U", "program": "our DFT code", "energy_above_hull_meV_per_atom": 108, "magnetic_order": "ferromagnetic", "kind_of_order_is_decided_in_this_method": false}, "notes_on_the_results": {"notes": ["By Löwdin's projections, O4's p orbital along the axis of Vzz holds 1.40 electrons, and the two across it 1.83 each on average; O7's p orbital along the axis of Vzz holds 1.41 electrons, and the two across it 1.83 each on average; O9's p orbital along the axis of Vzz holds 1.40 electrons, and the two across it 1.83 each on average. These counts move charge from anions to cations, so they compare only between sites with like neighbours, and to about 0.03 electron. In our tests such counts followed large changes of a gradient, but not always those of about 10%.", "Where the asymmetry is near 1, Vzz's sign and axis say little.", "The remaining notes are on the crystal's structure and ground state.", "The magnetic order is undecided, since the lowest states are too close to rank with confidence."]}, "run_times": {"this_property": ["Our DFT code, r²SCAN+U single point with electric field gradients (17 atoms, 192 k-points, spin-polarised): 91 s on 16 vCPUs (AMD EPYC).", "Our DFT code, r²SCAN+U single point (17 atoms, 192 k-points, spin-polarised): 91 s on 16 vCPUs (AMD EPYC).", "Together these used 49 vCPU-minutes."]}}